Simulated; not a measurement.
{"series": "Al on C's site in different crystals, at a charge of +1, as a scatterer of heat", "what_changes": "the host, in order of its own conductivity", "about": "These values are gathered from the members' own records, and the series may have further members that aren't given here. A pair of members is compared in the methods that have both. The methods disagree on it if two put it in opposite orders, each by more than any stated margin, and it's otherwise too close to tell if one is within that margin. Signs are counted likewise. A percentage is null where the mean size is within the margin. Agreement between methods doesn't show that they're right.", "quantities": [{"quantity": "the thermal resistivity that 1e20 defects per cm³ add at 300 K, in m K/kW", "methods_and_checks": ["Each value is from VASP's force constants in that method, our T-matrix for one defect, and phono3py's Boltzmann equation, with our own sum over the three lowest branches. HSE06 and PBEsol take part of their force constants from r²SCAN, so the three aren't independent. Scattering by free carriers is left out, and for dopants that give them the measured added resistivity is typically four times r²SCAN's. For other impurities r²SCAN's is typically off by a factor of 1.6, either way. Both missed our pass mark of 1.5. Defects nearly always lower the conductivity, so the tally of signs says little here."], "members": [{"member": "4H-SiC", "note": "It's at 2b (0.3333, 0.6667, 0.4381).", "r²SCAN": 4.39, "HSE06": 4.13, "PBEsol": 5.14}, {"member": "3C-SiC", "note": "It's rough in r²SCAN, for a reason that its own record gives.", "r²SCAN": 4.01}, {"member": "diamond", "note": "It's rough in every method, for a reason that its own record gives.", "r²SCAN": 1.26, "HSE06": 1.14, "PBEsol": 1.25}], "agreement": {"all methods": {"on_each_member's_sign": {"agree": 2, "disagree": 0}, "on_each_pair's_order": {"agree": 1, "disagree": 0}}, "HSE06 against r²SCAN": {"on_each_member's_sign": {"agree": 2, "disagree": 0}, "on_each_pair's_order": {"agree": 1, "disagree": 0}, "mean_difference": -0.19, "mean_absolute_difference_as_percent_of_the_mean_size": 6.7, "mean_absolute_difference_in_changes_between_members_as_percent_of_their_mean_size": 4.5}, "PBEsol against r²SCAN": {"on_each_member's_sign": {"agree": 2, "disagree": 0}, "on_each_pair's_order": {"agree": 1, "disagree": 0}, "mean_difference": 0.37, "mean_absolute_difference_as_percent_of_the_mean_size": 13.5, "mean_absolute_difference_in_changes_between_members_as_percent_of_their_mean_size": 24.3}}}, {"quantity": "the fall in the conductivity, as a mean over directions, at 300 K with 1e20 defects per cm³, in per cent", "methods_and_checks": ["Each value is from VASP's force constants in that method, our T-matrix for one defect, and phono3py's Boltzmann equation, with our own sum over the three lowest branches. HSE06 and PBEsol take part of their force constants from r²SCAN, so the three aren't independent. Scattering by free carriers is left out, and for dopants that give them the measured added resistivity is typically four times r²SCAN's. For other impurities r²SCAN's is typically off by a factor of 1.6, either way. Both missed our pass mark of 1.5. Defects nearly always lower the conductivity, so the tally of signs says little here."], "members": [{"member": "4H-SiC", "note": "It's at 2b (0.3333, 0.6667, 0.4381).", "r²SCAN": 64.4, "HSE06": 65.2, "PBEsol": 68.0}, {"member": "3C-SiC", "note": "It's rough in r²SCAN, for a reason that its own record gives.", "r²SCAN": 65.7}, {"member": "diamond", "note": "It's rough in every method, for a reason that its own record gives.", "r²SCAN": 73.9, "HSE06": 74.1, "PBEsol": 73.5}], "agreement": {"margin": 1.0, "all methods": {"on_each_member's_sign": {"agree": 2, "disagree": 0}, "on_each_pair's_order": {"agree": 1, "disagree": 0}}, "HSE06 against r²SCAN": {"on_each_member's_sign": {"agree": 2, "disagree": 0}, "on_each_pair's_order": {"agree": 1, "disagree": 0}, "mean_difference": 0.5, "mean_absolute_difference_as_percent_of_the_mean_size": 0.7, "mean_absolute_difference_in_changes_between_members_as_percent_of_their_mean_size": 6.3}, "PBEsol against r²SCAN": {"on_each_member's_sign": {"agree": 2, "disagree": 0}, "on_each_pair's_order": {"agree": 1, "disagree": 0}, "mean_difference": 1.6, "mean_absolute_difference_as_percent_of_the_mean_size": 2.9, "mean_absolute_difference_in_changes_between_members_as_percent_of_their_mean_size": 42.1}}}, {"quantity": "the guest's mean stiffness against being moved alone, as a change in per cent from that of the atom that it replaces", "methods_and_checks": ["Each value is from VASP's force constants in that method, our T-matrix for one defect, and phono3py's Boltzmann equation, with our own sum over the three lowest branches. HSE06 and PBEsol take part of their force constants from r²SCAN, so the three aren't independent. Scattering by free carriers is left out, and for dopants that give them the measured added resistivity is typically four times r²SCAN's. For other impurities r²SCAN's is typically off by a factor of 1.6, either way. Both missed our pass mark of 1.5."], "members": [{"member": "4H-SiC", "note": "It's at 2b (0.3333, 0.6667, 0.4381).", "r²SCAN": -30.0, "HSE06": -32.0, "PBEsol": -34.0}, {"member": "3C-SiC", "note": "It's rough in r²SCAN, for a reason that its own record gives.", "r²SCAN": -31.0}, {"member": "diamond", "note": "It's rough in every method, for a reason that its own record gives.", "r²SCAN": -26.0, "HSE06": -31.0, "PBEsol": -27.0}], "agreement": {"margin": 2.0, "all methods": {"on_each_member's_sign": {"agree": 2, "disagree": 0}, "on_each_pair's_order": {"agree": 0, "disagree": 0, "too_close_to_tell": 1}}, "HSE06 against r²SCAN": {"on_each_member's_sign": {"agree": 2, "disagree": 0}, "on_each_pair's_order": {"agree": 0, "disagree": 0, "too_close_to_tell": 1}, "mean_difference": -3.5, "mean_absolute_difference_as_percent_of_the_mean_size": 12.5, "mean_absolute_difference_in_changes_between_members_as_percent_of_their_mean_size": 75.0}, "PBEsol against r²SCAN": {"on_each_member's_sign": {"agree": 2, "disagree": 0}, "on_each_pair's_order": {"agree": 1, "disagree": 0}, "mean_difference": -2.5, "mean_absolute_difference_as_percent_of_the_mean_size": 8.9, "mean_absolute_difference_in_changes_between_members_as_percent_of_their_mean_size": 75.0}}}]}